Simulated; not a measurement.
{"formula": "BaMg2InGa", "space_group": "I4mm", "property": "electron–phonon coupling and superconductivity", "method": {"name": "Harmonic phonons and their coupling to the electrons by linear response in r²SCAN, without spin–orbit coupling, and then the isotropic Eliashberg equations, with an assumed μ* of 0.13, the conventional value (arXiv:cond-mat/9604124), which we take at the phonons' root mean square energy", "program": "dft", "known_error": "In our tests on 39 superconductors it gave 0.3 to 5.5 times the measured transition temperature, and typically 1.3 times, on 20 its λ was typically 1.5 times the value inferred from experiment, and a few metals that hardly superconduct, or don't, got transitions of up to 12 K."}, "notes": ["The mesh of phonons stands for a supercell 12 Å wide. The electrons' smearing of 0.4 eV, with which the phonons were calculated, can hide a weak charge-density wave. For the sums over the Fermi surface, the phonons and their coupling were interpolated onto a much denser mesh.", "A transition temperature of zero means that none was found down to 0.1 K."], "caution": "Some of these results are doubtful; see the notes after them.", "structure": {"cell": {"a": 4.798, "c": 12.089}, "sites": [["Ba", "2a", 0, 0, 0], ["Mg", "4b", 0, 0.5, 0.2392], ["In", "2a", 0, 0, 0.387], ["Ga", "2a", 0, 0, 0.6139]], "relaxed_in": "r²SCAN", "starting_structure": "a calculated one from the Open Quantum Materials Database"}, "values": {"electron_phonon_coupling_lambda": 0.33, "lambda_by_the_element_that_moves": {"Ba": 0.08, "Mg": 0.09, "In": 0.08, "Ga": 0.08}, "three_lowest_branches_share_of_lambda_percent": 30, "most_strongly_coupled_share_of_the_zone_that_gives_half_of_lambda_percent": 45, "superconducting_temperature_K": 0.0, "superconducting_temperature_at_other_mu_star_K": {"0.10": 0.13, "0.16": 0}, "superconducting_temperature_anisotropic_K": 0.0, "sommerfeld_coefficient_with_phonon_enhancement_mJ_per_K2_per_mol_of_formula_units": 6.5, "states_of_both_spins_at_fermi_level_per_eV_per_atom": 0.41, "plasma_energy_eV": 4.6, "root_mean_square_fermi_speed_1e6_m_per_s": 0.74, "coupling_weighted_logarithmic_mean_phonon_energy_meV": 12, "coupling_weighted_root_mean_square_phonon_energy_meV": 15, "lambda_times_mean_square_phonon_energy_meV2": 77, "phonon_energy_below_which_half_of_lambda_lies_meV": 11, "highest_phonon_energy_meV": 27}, "ground_state": {"method": "r²SCAN", "program": "dft", "energy_above_hull_meV_per_atom": 3, "magnetic_order": "none"}, "notes_on_the_results": {"notes": ["With an eighth of the points on the mesh for the Fermi surface, λ comes out within 1%. The full mesh's density of states is within 3% of the converged one. The phonons' own mesh wasn't refined. The phonons were calculated directly at none of the wavevectors that would double the primitive cell, so an instability there could be missed."]}, "run_times": {"this_property": ["r²SCAN single point, 2 runs (5 atoms): 3 s (75 k-points) and 11 s (800 k-points) on 4 vCPUs (AMD EPYC).", "r²SCAN relaxation (5 atoms, 256 k-points, 2 steps): 7 s on 4 vCPUs (AMD EPYC).", "r²SCAN DFPT electron–phonon coupling with its ground state, Boltzmann resistivity and Eliashberg equations (5 atoms, 243 k-points, 9-point q-mesh, 4,608-point fine k- and q-mesh): 26 min on 16 vCPUs (Intel Xeon).", "Together these used 7.0 vCPU-hours."]}}